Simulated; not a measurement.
{"formula": "ZnIn2S4", "space_group": "P-3m1", "property": "electronic permittivity and Born charges", "method": {"name": "HSE06 perturbation theory, with the ions held, on the structure from r²SCAN+rVV10", "program": "dft", "known_error": "In our tests of HSE06 on 19 crystals without moments, the electronic permittivity was typically 2% from the measured one, and at worst 35% too low."}, "notes": ["The indices and the reflectance, at normal incidence, hold well below the gap and above the vibrations, and the polarisability is by Clausius and Mossotti's relation. A single permittivity is a mean over directions, and the single index and the reflectance follow from the mean electronic permittivity. The principal indices are listed lowest first, and the birefringence is their spread.", "Tensors have x along a and y in the plane of a and b, and a Born tensor is that of the atom at its site's listed position, with a row for each direction of the field. An element's sites are numbered in the structure's order.", "The structure's stability wasn't tested in HSE06."], "caution": "Some of these results are doubtful; see the notes after them.", "values": {"electronic_permittivity": 5.68, "refractive_index": 2.38, "principal_refractive_indices": [2.305, 2.423, 2.423], "birefringence": 0.117, "reflectance_below_the_gap": 0.167, "electronic_polarisability_Å3_per_formula_unit": 23.5, "electronic_permittivity_tensor": [[5.87, 0, 0], [0, 5.87, 0], [0, 0, 5.31]], "born_charges_e": [{"site": "Zn", "mean": 1.99, "tensor": [[2.1, 0, 0], [0, 2.1, 0], [0, 0, 1.75]]}, {"site": "In1", "mean": 3.23, "tensor": [[3.9, 0, 0], [0, 3.9, 0], [0, 0, 1.91]]}, {"site": "In2", "mean": 2.61, "tensor": [[2.83, 0, 0], [0, 2.83, 0], [0, 0, 2.17]]}, {"site": "S1", "mean": -1.93, "tensor": [[-2.45, 0, 0], [0, -2.45, 0], [0, 0, -0.9]]}, {"site": "S2", "mean": -2.03, "tensor": [[-2.44, 0, 0], [0, -2.44, 0], [0, 0, -1.2]]}, {"site": "S3", "mean": -1.87, "tensor": [[-1.83, 0, 0], [0, -1.83, 0], [0, 0, -1.96]]}, {"site": "S4", "mean": -2.0, "tensor": [[-2.11, 0, 0], [0, -2.11, 0], [0, 0, -1.77]]}]}, "measured": ["Measured on ZnIn2S4 (layered): electronic permittivity 6 (in the basal plane, 300 K, infrared).", "Measured on ZnIn2S4 (phase not stated): electronic permittivity 6 (in the basal plane, 300 K, uniaxial (non-spinel) modification, infrared).", "Measured on ZnIn2S4 (R3m): refractive index 2.5 (single crystal, at 480 nm, interference fringes at 10 micrometre wavelength)."], "structure": {"cell": {"a": 3.883, "c": 24.776}, "sites": [["Zn", "2d", "1/3", "2/3", 0.0421], ["In", "2c", 0, 0, 0.2316], ["In", "2d", "1/3", "2/3", 0.6068], ["S", "2d", "1/3", "2/3", 0.1835], ["S", "2d", "1/3", "2/3", 0.4388], ["S", "2d", "1/3", "2/3", 0.703], ["S", "2d", "1/3", "2/3", 0.9384]], "relaxed_in": "r²SCAN+rVV10", "starting_structure": "a calculated one from the Materials Project"}, "ground_state": {"method": "r²SCAN+rVV10", "program": "dft", "energy_above_hull_meV_per_atom": 83, "magnetic_order": "none"}, "notes_on_the_results": {"notes": ["Where the gap without exact exchange is narrow or closed, as it is here, HSE06's electronic permittivity can be far off.", "The remaining notes are on the crystal's structure and ground state.", "The crystal's relaxation moved far from the starting structure.", "The crystal lies 83 meV per atom above another structure of this formula, one from the Materials Project in space group Fd-3m.", "At its size, the gap in r²SCAN+rVV10 is typically 20 to 40% too narrow, by our tests, and can be under half the real one."]}, "run_times": {"this_property": ["HSE06 single point (14 atoms, 36 k-points): 24 s on 16 vCPUs (AMD EPYC).", "HSE06 DFPT permittivity and Born charges with their ground state (14 atoms, 36 k-points, 288-point k-mesh for the field's response in a reduced basis, 9-point k-mesh for the exact exchange in that response): 25 min on 32 vCPUs (AMD EPYC).", "Together these used 13 vCPU-hours."]}}